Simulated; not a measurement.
{"formula": "Ba2Au3ZnSn4", "space_group": "P-4m2", "property": "Mössbauer parameters", "of": {"nucleus": "197Au"}, "method": {"name": "r²SCAN", "program": "dft", "known_error": "Those of linear gold(I) were 11 to 38% too small, and those of square-planar gold(III) up to 1.9 mm/s off, most of all where the measured one is near zero."}, "notes": ["Spin–orbit coupling is left out, which can move the gradients at and beside Au and Sn. In our tests it moved some heavy elements' by next to nothing, and Bi's in Bi₂Se₃ by over half.", "The line was fitted to shifts from −1.47 to +2.45 mm/s, so one outside that range may be further off."], "values": {"sites": {"Au1": {"isomer_shift_mm_per_s": null, "quadrupole_splitting_mm_per_s": -0.94, "Vzz_1e21_V_per_m2": -8.88, "asymmetry": 0, "Vzz_axis": "along c"}, "Au2": {"isomer_shift_mm_per_s": null, "quadrupole_splitting_mm_per_s": -0.6, "Vzz_1e21_V_per_m2": -5.7, "asymmetry": 0.08, "Vzz_axis": "along c (towards a neighbouring Sn)"}}}, "structure": {"cell": {"a": 4.785, "c": 11.397}, "sites": [["Ba", "2g", 0, 0.5, 0.2428], ["Au", "1a", 0, 0, 0], ["Au", "2g", 0, 0.5, 0.6323], ["Zn", "1b", 0.5, 0.5, 0], ["Sn", "1c", 0.5, 0.5, 0.5], ["Sn", "1d", 0, 0, 0.5], ["Sn", "2g", 0, 0.5, 0.8736]], "relaxed_in": "r²SCAN", "starting_structure": "a calculated one from the Alexandria database"}, "ground_state": {"method": "r²SCAN", "program": "dft", "energy_above_hull_meV_per_atom": 0, "magnetic_order": "none"}, "notes_on_the_results": {"notes": ["The parameters are for atoms at rest. Velocities are for the γ ray of 77.3 keV. The splitting has the sign of eQVzz, for the ground level's tabulated quadrupole moment Q of +547 mb (Stone, IAEA, INDC(NDS)-0833, 2021). A site's number counts its element's sites in the structure's order.", "At Au1 the isomer shift comes out as +2.85 mm/s.", "At Au2 the isomer shift comes out as +3.39 mm/s.", "By Löwdin's projections in the DFT code, Au1's d orbitals hold 9.66 electrons, and dxy + dx²−y² − (dxz + dyz)/2 − dz² is +0.01, with z along the axis of Vzz; Au2's d orbitals hold 9.62 electrons, and dxy + dx²−y² − (dxz + dyz)/2 − dz² is −0.01, with z along the axis of Vzz. These counts move charge from anions to cations, so they compare only between sites with like neighbours, and to about 0.03 electron. A positive imbalance makes Vzz more positive, but uneven p orbitals, which aren't counted, often outweigh it.", "The isomer shift is against a source in Pt, from the density at the nucleus by a straight line that is fitted to the measured shifts of 12 sites. It misses those by nearly a fifth of their range, so the shift isn't given as a value."]}, "run_times": {"this_property": ["r²SCAN single point with electric field gradients (10 atoms, 1,440 k-points): 2.3 min on 4 vCPUs (Intel Xeon).", "r²SCAN single point with electric field gradients on a coarser k-mesh as a check (10 atoms, 726 k-points): 45 s on 4 vCPUs (Intel Xeon).", "r²SCAN single point (10 atoms, 300 k-points): 31 s on 4 vCPUs (AMD EPYC).", "Together these used 14 vCPU-minutes."]}}